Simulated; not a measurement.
{"formula": "Na2Ag2HfSe4", "space_group": "C2/m", "property": "band gap", "method": {"name": "HSE06, without phonons or spin–orbit coupling, but for the values that name the coupling", "program": "dft", "known_error": "In our tests on nine compounds of Cu with an early transition metal, HSE06 was usually too wide, by 0.3 eV on average, and in two such oxides of Ag it was within 0.25."}, "notes": ["The change that spin–orbit coupling makes to the gap is from HSE06 made self-consistent with it."], "values": {"band_gap_eV": 1.12, "gap_type": "direct", "valence_top_at": "Γ", "conduction_bottom_at": "Γ", "least_direct_gap_eV": 1.12, "band_gap_with_spin_orbit_eV": 1.1, "least_direct_gap_with_spin_orbit_eV": 1.1}, "structure": {"cell": {"a": 15.444, "b": 3.983, "c": 7.71, "beta": 117.86}, "sites": [["Na", "4i", 0.1508, 0, 0.554], ["Ag", "4i", 0.3214, 0, 0.0463], ["Hf", "2a", 0, 0, 0], ["Se", "4i", 0.1987, 0, 0.2128], ["Se", "4i", 0.49, 0, 0.748]], "relaxed_in": "r²SCAN", "starting_structure": "a calculated one from the Alexandria database"}, "ground_state": {"method": "r²SCAN", "program": "dft", "energy_above_hull_meV_per_atom": 73, "band_gap_eV": 0.67, "band_gap_with_spin_orbit_eV": 0.65, "magnetic_order": "none"}, "run_times": {"this_property": ["HSE06 single point with band energies (9 atoms, 80 k-points, bands at 2 k-points): 16 s on 16 vCPUs (AMD EPYC).", "HSE06 single point, 2 runs (9 atoms): 7 s (30 k-points) and 14 s (80 k-points) on 16 vCPUs (AMD EPYC).", "HSE06+SOC single point (9 atoms, 30 k-points): 1.8 min on 16 vCPUs (Intel Xeon).", "Together these used 38 vCPU-minutes."]}}